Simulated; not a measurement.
{"formula": "HfSnF6", "space_group": "Fm-3m", "property": "elastic stiffness", "method": {"name": "r²SCAN, from the stresses under strains of about 1% with the atoms relaxed, at 0 K", "program": "dft", "known_error": "In our tests of r²SCAN on semiconductors and insulators without moments, the bulk modulus was typically 6% from the measured one (167 crystals), and the shear modulus 4%, mostly too high (57)."}, "notes": ["The constants are the independent ones, in Voigt's notation.", "The first three moduli are a polycrystal's, as Hill's means of Reuss's and Voigt's bounds, and they give the sound speeds and the Debye temperature. The hydrostatic bulk modulus is a single crystal's, in the limit of zero pressure. The minimum conductivity is Cahill's estimate of what vibrations alone would carry in the same solid fully disordered, at high temperature, and isn't the crystal's.", "An elastically stable crystal can still have unstable vibrations.", "The values leave out spin–orbit coupling.", "The remaining notes are on the crystal's structure and ground state.", "The gap of a halide in r²SCAN is typically 25 to 35% too narrow, by our tests.", "With spin–orbit coupling a gap in r²SCAN is usually too narrow, so it needn't be nearer the real one than the gap without."], "caution": "Some of these results are doubtful; see the notes after them.", "structure": {"cell": {"a": 8.804}, "sites": [["Hf", "4a", 0, 0, 0], ["Sn", "4b", 0.5, 0.5, 0.5], ["F", "24e", 0.2277, 0, 0]], "relaxed_in": "r²SCAN", "starting_structure": "a calculated one, made by putting other elements into a structure from the Materials Project or the Crystallography Open Database and relaxing it with the learned potential PET-OMat"}, "values": {"bulk_modulus_GPa": 54.6, "shear_modulus_GPa": 14.2, "young_modulus_GPa": 39.2, "poisson_ratio": 0.38, "elastically_stable": true, "elastic_constants_GPa": {"C11": 124, "C12": 19.8, "C44": 3.4}, "density_g_per_cm3": 4.0, "hydrostatic_bulk_modulus_GPa": 54.6, "bulk_modulus_bounds_GPa": [54.6, 54.6], "shear_modulus_bounds_GPa": [5.4, 22.9], "universal_anisotropy_index": 16, "bulk_over_shear_modulus": 3.85, "young_moduli_along_x_y_z_GPa": [119, 119, 119], "linear_compressibilities_along_x_y_z_per_TPa": [6.1, 6.1, 6.1], "longitudinal_sound_speed_km_per_s": 4.29, "transverse_sound_speed_km_per_s": 1.88, "mean_sound_speed_km_per_s": 2.13, "debye_temperature_K": 228, "minimum_lattice_thermal_conductivity_W_per_m_K": 0.58}, "ground_state": {"method": "r²SCAN", "program": "dft", "energy_above_hull_meV_per_atom": 75, "magnetic_order": "none"}, "notes_on_the_results": {"notes": ["The crystal is so anisotropic that its polycrystal's shear modulus, and what follows from that, is only a rough guide.", "The remaining notes are on the crystal's structure and ground state.", "The crystal lies 75 meV per atom above another structure of this formula, one built by analogy with a form of ZrSnF₆, in space group P2/c."]}, "run_times": {"this_property": ["r²SCAN relaxation in a fixed cell for the elastic constants, 3 runs (8 atoms, 5×5×5 k-mesh): from 7 s (1 step) to 14 s (3 steps) on 4 vCPUs (AMD EPYC), summing to 35 s."]}}